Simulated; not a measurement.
{"title": "Co-reactant's ligand exchange, on β-Si₃N₄(0001) with 6.0 NH₂ and 6.0 NH per nm²: first Ta(NMe₂)₅ binds at N–H and loses NMe₂ as HNMe₂; and in this step NH₃ replaces the grafted group's NMe₂ with NH₂, releasing HNMe₂, helped by one NH₃ from the gas, which passes the proton on", "sort": "co-reactant's ligand exchange", "process": "Steps of this sort occur in a co-reactant's half-cycle of atomic layer deposition. These molecules and this surface are one of many combinations that were calculated for comparison, and need not be a working process.", "equation": "N–Ta(NMe₂)₄* + NH₃ + NH₃ → N–Ta(NH₂)(NMe₂)₃* + HNMe₂ + NH₃", "notation": "A star marks what is bound to the surface. The atoms before a grafted atom count the surface's hydrogens that its ligands have taken, and it may be bonded to more. NMe₂ is dimethylamido. Energies from the gas include the helping molecule's own adsorption.", "surface": "β-Si₃N₄(0001) with 6.0 NH₂ and 6.0 NH per nm², carrying the product of N–H* + Ta(NMe₂)₅ → N–Ta(NMe₂)₄* + HNMe₂. Its Ta atom is bonded to one NH of the face's own", "molecules": ["Ta(NMe₂)₅, pentakis(dimethylamido)tantalum (PDMAT)", "NH₃, ammonia", "HNMe₂, dimethylamine"], "series": [{"series": "on several surfaces: first Ta(NMe₂)₅ binds at X–H and loses NMe₂ as HNMe₂; and in this step NH₃ replaces the grafted group's NMe₂ with NH₂, releasing HNMe₂, helped by one NH₃ from the gas, which passes the proton on", "what_changes": "the surface", "here": "β-Si₃N₄(0001) with 6.0 NH₂ and 6.0 NH per nm²"}, {"series": "on β-Si₃N₄(0001) with 6.0 NH₂ and 6.0 NH per nm²: first Ta(NMe₂)₅ binds at N–H and loses NMe₂ as HNMe₂; and in this step NH₃ replaces the grafted group's NMe₂ with NH₂, releasing HNMe₂, with or without a helper, whose own adsorption counts in energies from the gas", "what_changes": "the helping molecule", "here": "one NH₃ from the gas, which passes the proton on"}], "method": {"slab": "The slab was cut from the bulk crystal, with five atomic planes. Its lowest layers are held at the bulk's places, and their cut bonds are capped with H. Its top was annealed with the learned potential PET-MAD-S 1.6, and r²SCAN+rVV10 then chose among several forms. The cell has r²SCAN+rVV10's own lattice constants. The crystal's own narrow channels run straight through the slab, to its held back. For this record DFT relaxed all but the 60 held atoms of the slab's 195 (TaSi₄₅C₈H₆₈N₇₃), in a periodic cell of 13.16 by 13.16 Å at 120° (1.50 nm²) that is 27.5 Å high. Any DFT that went into making the slab beforehand, as for its lattice constants, was done in our DFT code, another plane-wave PAW code.", "dft": "Plane-wave PAW DFT in VASP 6.6.1, with a cutoff of 500 eV, the Γ point alone, Gaussian smearing of 0.01 eV and a dipole correction. Each gas is one molecule in a box, at the same cutoff. The PAW datasets are VASP's C_GW_new, H_GW, N_GW_new, Si and Ta_sv_GW, whose projectors are applied in real space on slabs. Structures were converged on r²SCAN+rVV10's own forces, to 0.03 eV/Å unless a doubt says otherwise, by our optimiser, in which a learned potential only chooses the next point. Each energy is then a single point from a fresh start, with its total moment held at a whole number. Where a closed shell on a slab had orbitals that polarise easily, or a narrow gap, a start with opposed moments was tried too, and a triplet if that won, if the gap was narrow or, in r²SCAN+rVV10, if one atom had filled and empty levels close together. A molecule with a small gap was tried at other total moments. Other methods began from r²SCAN+rVV10's moments, and on a slab kept an open shell's total. The lowest state is given, and that search can miss a lower one. The values in HSE06-D3(BJ), rev-vdW-DF2 and RPBE are such single points on r²SCAN+rVV10's structures, and not those methods' own minima or saddles. RPBE has no dispersion term, so can put a state that dispersion binds, as it does a large adsorbed molecule, far too high. Short launches in RPBE start each run, seed its spins, and print the charges of r²SCAN+rVV10's orbitals, which they then hold still. Their energies and forces, of which VASP can warn, aren't used.", "search": "Paths were searched with the potential PET-MAD (PET-MAD-S 1.6, learned from r²SCAN without spin), with D3(BJ) added. From 4 choices of reacting atoms it relaxed 224 poses with the bonds half made, tried to climb from 32 of them to saddles, and drove the bonds from 20 other starts, and found 51 paths, repeats included. A second learned potential made 158 further searches for saddles and relaxed 200 poses of the adsorbed gas. The path that is given began as the second potential's proposal. 9 of the lowest paths were then tried in DFT. The record gives one that runs downhill from the gas if there is one, and otherwise the lowest, preferring those without side reactions. Each saddle has a negative curvature in DFT, and was followed down on both sides. A lower path, or another reaction altogether, may exist. Any barrier between the gas and the path's start wasn't searched for in DFT.", "clusters": "A value “on a cluster” is the slab's in HSE06-D3(BJ), plus the named method's less HSE06-D3(BJ)'s on C2H20N7Ta, which is cut from each structure around the reacting atoms, with H on its 7 cut bonds. A gas is its own cluster. Those runs are PySCF's, all-electron and scalar-relativistic (X2C), with density fitting and no counterpoise correction. The functionals are in x2c-TZVPPall with added diffuse functions, and the VV10 and rVV10 terms are evaluated on densities that were converged without them. Whatever the cluster leaves out, such as most of a molecule's binding by dispersion, stays the hybrid's. As a test of the cut, the change from r²SCAN+rVV10 to HSE06-D3(BJ) in the barrier differs by 0.02 eV between cluster and slab, or 3% of that value. In six other cases, ωB97M-V's values on a cluster lay a mean 0.07 eV (6%) from its values on the whole slab in our DFT code, mostly binding more, and 0.19 eV (25%) for one adsorption.", "zero_point_terms": "They are harmonic, from the vibrations of 16 atoms at and around the reacting bonds, with all the others held. Each is for r²SCAN+rVV10's own states, and needn't suit a method whose value is between others. None is given for a value whose free molecule isn't wholly among those atoms. DFT's are from central differences of 0.03 Å, which soften the turning of an X–H, so that a free H₂'s or HF's reads up to about 200i cm⁻¹. "}, "known_errors": ["This sort of step missed our check against measurements. Against 4 measured apparent activation energies, of silanes with silica's OH and of water with Al–CH₃, with zero-point terms added, r²SCAN+rVV10 was off by 0.27 eV on average (31% of their mean size), and too low in 2. On the same structures the error was 0.26 eV (30%) in HSE06-D3(BJ), 0.28 eV (33%) in rev-vdW-DF2, 0.48 eV (56%) in RPBE. Of 5 differences over 0.3 eV between those cases, r²SCAN+rVV10 had the right sign in 3, and was off by 0.45 eV (55%) on average. One reference was measured in supercritical CO₂, and one is our slope through two measured rates. No barrier of a metal precursor, or on a nitride, was checked. As a rough test of energies, one molecule's ligand exchanges in r²SCAN+rVV10 released this share of a whole cycle's measured heat, which includes the film's condensation: 72% for Al₂O₃. These checks, and any counts of repeated searches, are from calculations in our DFT code, another code. On our DFT code's structures for 81 cases, VASP's barriers and energies differed from that code's by a mean 0.016 eV in r²SCAN+rVV10 (1.4% of their mean size), by 0.009 eV or less in HSE06-D3(BJ) and RPBE (under 1%), and by 0.031 eV in rev-vdW-DF2 (3%). In the 38 quickest of 64 cases that were repeated whole, r²SCAN+rVV10's values differed by a median 0.013 eV (1%). But three of those searches ended with another path or site, and had values up to fourfold, or 1.5 eV, apart.", "In 97 random steps of this kind, searched with one potential, a second search with twice the tries found a path more than 0.1 eV lower, or one with no barrier, in 16, where barriers averaged 0.9 eV. Three slower ones hadn't ended, and neither search can find a mechanism that wasn't among its routes.", "In our DFT code, a finer k-mesh moved barriers and reaction energies by under 0.01 eV on average (under 1%), and by 0.17 eV at most.", "Energies are electronic ones, extrapolated to no smearing, with no zero-point, thermal or entropy terms and no spin–orbit coupling. They hold for this slab and coverage, and the slab's size wasn't varied for this case."], "reacting_bonds": {"site_and_mechanism": "at the grafted Ta, with NH₃ passing the proton on", "bonds_to_form": ["H197–N200", "H201–N161", "Ta159–N196"], "bonds_to_break": ["N200–H201", "N196–H197"], "bonds_free_to_break_or_stay": ["Ta159–N161"]}, "outcome": "4 saddles were found on the path.", "values": [{"quantity": "barrier", "definition": "The energy of saddle 1 less that of the adsorbed complex. It's the path's largest rise from a minimum to a later saddle. The path itself starts 0.18 eV above the latter, and no barrier between those two was calculated. The barrier leaves out saddle 4, since intermediate 4 already has the bonding of the path's end, but for which of some like atoms is which.", "eV": {"r²SCAN+rVV10": 0.87, "HSE06-D3(BJ)": 0.99, "rev-vdW-DF2": 0.97, "RPBE": 1.56, "ωB97M-V on a cluster": 0.98}, "agreement": "The slab's 3 methods with dispersion span 0.12 eV, or 14% of r²SCAN+rVV10's value.", "zero_point_term_to_add_eV": {"r²SCAN+rVV10": -0.05}}, {"quantity": "saddle's energy from the gas", "definition": "The energy of saddle 1 less that of the reactants apart. It's negative where the saddle lies below the gas's level.", "eV": {"r²SCAN+rVV10": 0.38, "HSE06-D3(BJ)": 0.55, "rev-vdW-DF2": 0.54, "RPBE": 1.62, "ωB97M-V on a cluster": 0.55}, "agreement": "The slab's 3 methods with dispersion agree on the sign, and span 0.17 eV, or 45% of r²SCAN+rVV10's value. RPBE, without dispersion, has the same sign as r²SCAN+rVV10.", "zero_point_term_to_add_eV": {"r²SCAN+rVV10": 0.02}}, {"quantity": "reverse barrier", "definition": "The energy of saddle 1 less that of the path's end. It's the largest such rise on the way back from the path's end. In HSE06-D3(BJ), rev-vdW-DF2 and RPBE, another of the path's saddles or minima gives a larger value, which is the one given.", "eV": {"r²SCAN+rVV10": 1.13, "HSE06-D3(BJ)": 1.29, "rev-vdW-DF2": 1.2, "RPBE": 1.99, "ωB97M-V on a cluster": 1.31}, "agreement": "The slab's 3 methods with dispersion span 0.16 eV, or 14% of r²SCAN+rVV10's value.", "zero_point_term_to_add_eV": {"r²SCAN+rVV10": -0.18}}, {"quantity": "largest rise", "definition": "Each method's own largest rise from one state to a later one, between the reactants and the products, among the states that it calculated, but for saddle 4. In r²SCAN+rVV10 it's from the adsorbed complex to saddle 1.", "eV": {"r²SCAN+rVV10": 0.87, "HSE06-D3(BJ)": 0.99, "rev-vdW-DF2": 0.97, "RPBE": 1.62, "ωB97M-V on a cluster": 0.98}, "agreement": "The slab's 3 methods with dispersion span 0.12 eV, or 14% of r²SCAN+rVV10's value.", "zero_point_term_to_add_eV": {"r²SCAN+rVV10": -0.05}}, {"quantity": "adsorption energy", "definition": "The energy of the adsorbed complex less that of the reactants apart. It's negative where the gas binds, before it reacts. Only places near the reacting sites were searched.", "eV": {"r²SCAN+rVV10": -0.49, "HSE06-D3(BJ)": -0.44, "rev-vdW-DF2": -0.42, "RPBE": 0.06, "ωB97M-V on a cluster": -0.43}, "agreement": "The slab's 3 methods with dispersion agree on the sign, and span 0.07 eV, or 14% of r²SCAN+rVV10's value. RPBE, without dispersion, has the opposite sign to r²SCAN+rVV10.", "zero_point_term_to_add_eV": {"r²SCAN+rVV10": 0.07}}, {"quantity": "reaction energy", "definition": "The energy of the products apart less that of the reactants apart. It's negative where the step releases energy. The surface after was relaxed from this path's end, and may not be in its lowest form.", "eV": {"r²SCAN+rVV10": -0.03, "HSE06-D3(BJ)": -0.06, "rev-vdW-DF2": -0.01, "RPBE": -0.48, "ωB97M-V on a cluster": -0.1}, "agreement": "The slab's 3 methods with dispersion agree on the sign, and span 0.05 eV."}, {"quantity": "reaction energy to the lowest product found", "definition": "The same equation's energy, to the lowest product of a separate search over sites and conformers, which a learned potential proposed and DFT relaxed. No path to that product was calculated. This case's series take this value. Its route or site, before it relaxed: at the grafted Ta, with NH₃ passing the proton on. In it Ta159 is bonded to N134, N188, N196, N161 and N179; N196 is bonded to H199, H198 and Ta159.", "eV": {"r²SCAN+rVV10": -0.17, "HSE06-D3(BJ)": -0.2, "rev-vdW-DF2": -0.15, "RPBE": -0.64}, "agreement": "The slab's 3 methods with dispersion agree on the sign, and span 0.05 eV, or 29% of r²SCAN+rVV10's value. RPBE, without dispersion, has the same sign as r²SCAN+rVV10."}, {"quantity": "reaction energy before anything leaves", "definition": "The energy of the path's end less that of the reactants apart.", "eV": {"r²SCAN+rVV10": -0.76, "HSE06-D3(BJ)": -0.67, "rev-vdW-DF2": -0.58, "RPBE": 0.37, "ωB97M-V on a cluster": -0.76}, "agreement": "The slab's 3 methods with dispersion agree on the sign, and span 0.18 eV, or 24% of r²SCAN+rVV10's value. RPBE, without dispersion, has the opposite sign to r²SCAN+rVV10.", "zero_point_term_to_add_eV": {"r²SCAN+rVV10": 0.21}}, {"quantity": "desorption energy of what leaves", "definition": "The energy of the products apart less that of the path's end. It includes the surface's relaxation afterwards, and no barrier to it was searched for.", "eV": {"r²SCAN+rVV10": 0.73, "HSE06-D3(BJ)": 0.61, "rev-vdW-DF2": 0.57, "RPBE": -0.86, "ωB97M-V on a cluster": 0.66}, "agreement": "The slab's 3 methods with dispersion agree on the sign, and span 0.16 eV, or 22% of r²SCAN+rVV10's value. RPBE, without dispersion, has the opposite sign to r²SCAN+rVV10."}], "rate_constants": {"about": "log₁₀ of rates in s⁻¹ over one saddle at one site, by harmonic transition-state theory. Each takes its method's energies, and r²SCAN+rVV10's quantum vibrations of the atoms that the zero-point terms cover, with those under 50 cm⁻¹ raised to that. The spread is that of the methods with dispersion. It isn't the whole error, since tunnelling, other paths, anharmonic motion and the other atoms' entropy are left out. None is given where a barrier is too low for the theory, or from a molecule that the method binds by under 3kT. They haven't been checked against measurements, and aren't rates of growth or etching.", "tables": [{"of": "From the adsorbed complex over saddle 1. The molecule can desorb instead, so this doesn't rank gases by how readily they react.", "rates": [{"celsius": 100, "log10_per_second": {"r²SCAN+rVV10": -0.7, "HSE06-D3(BJ)": -2.4, "rev-vdW-DF2": -2.0, "RPBE": null, "ωB97M-V on a cluster": -2.2}, "spread_in_decades": 1.7}, {"celsius": 200, "log10_per_second": {"r²SCAN+rVV10": 1.5, "HSE06-D3(BJ)": 0.1, "rev-vdW-DF2": 0.4, "RPBE": null, "ωB97M-V on a cluster": 0.3}, "spread_in_decades": 1.4}, {"celsius": 300, "log10_per_second": {"r²SCAN+rVV10": 2.9, "HSE06-D3(BJ)": 1.8, "rev-vdW-DF2": 2.0, "RPBE": null, "ωB97M-V on a cluster": 1.9}, "spread_in_decades": 1.1}, {"celsius": 400, "log10_per_second": {"r²SCAN+rVV10": 3.9, "HSE06-D3(BJ)": 2.9, "rev-vdW-DF2": 3.2, "RPBE": null, "ωB97M-V on a cluster": 3.0}, "spread_in_decades": 1.0}]}, {"of": "Backwards from the path's end over saddle 1. The molecule can desorb instead, so this doesn't rank gases by how readily they react. In HSE06-D3(BJ), rev-vdW-DF2 and RPBE another saddle or minimum gives a larger rise, so there the step is probably slower.", "rates": [{"celsius": 100, "log10_per_second": {"r²SCAN+rVV10": 1.4, "HSE06-D3(BJ)": 0.3, "rev-vdW-DF2": 1.6, "RPBE": null, "ωB97M-V on a cluster": -0.9}, "spread_in_decades": 2.5}, {"celsius": 200, "log10_per_second": {"r²SCAN+rVV10": 4.3, "HSE06-D3(BJ)": 3.4, "rev-vdW-DF2": 4.5, "RPBE": null, "ωB97M-V on a cluster": 2.5}, "spread_in_decades": 2.0}, {"celsius": 300, "log10_per_second": {"r²SCAN+rVV10": 6.2, "HSE06-D3(BJ)": 5.5, "rev-vdW-DF2": 6.3, "RPBE": null, "ωB97M-V on a cluster": 4.7}, "spread_in_decades": 1.6}, {"celsius": 400, "log10_per_second": {"r²SCAN+rVV10": 7.5, "HSE06-D3(BJ)": 6.9, "rev-vdW-DF2": 7.7, "RPBE": null, "ωB97M-V on a cluster": 6.2}, "spread_in_decades": 1.5}]}]}, "notes": ["Where two minima follow each other on the path, the saddle between them wasn't located. They can differ in conformation or in bonding.", "HSE06-D3(BJ)'s exact exchange is on VASP's coarser grid (PRECFOCK = Fast). "], "states": {"about": "All of these are r²SCAN+rVV10's, unless a key names another method. An atom's number is its place in the cell, and a bonded neighbour is any atom within about 1.3 times the sum of the covalent radii, which at a saddle can be a mere contact. Energies count from the surface before the step, with any arriving gas far away. An imaginary wavenumber is from DFT's curvature along a direction that the optimiser's model gave, so its size is roughly a lower limit. Stiff vibrations are the harmonic ones above 1300 cm⁻¹, of the atoms around the reacting bonds alone. A slab's gap and edges are those of the whole thin slab at its k-points, surface states and underside included, so they aren't the material's own. Where a molecule has no bound empty level, its LUMO is a state of its box. The dipole is the whole cell's, and is positive where its positive end is on top. Bader's charges are from VASP's smooth valence density, in basins that critic2 found, and in tests lay up to 0.23 e from those of our DFT code (about 6% of Si's, and 10% of H's). ", "in_order": [{"state": "the surface before the step", "is": "a minimum", "lengths_Å": {"Ta159–N161": 2.08}, "bonded_neighbours_Å": {"Ta159": "N134 1.99, N188 2.00, N179 2.01, N161 2.08, N170 2.10", "N161": "C160 1.45, C162 1.46, Ta159 2.08"}, "bader_charges_e": {"Ta159": 2.58, "N161": -1.24}, "gap_eV": {"r²SCAN+rVV10": 3.41, "HSE06-D3(BJ)": 4.13}, "band_edges_from_the_vacuum_eV": {"r²SCAN+rVV10": {"highest_filled": -4.37, "lowest_empty": -0.96}, "HSE06-D3(BJ)": {"highest_filled": -4.94, "lowest_empty": -0.81}}, "dipole_e_Å": 0.57}, {"state": "the first arriving gas", "is": "a molecule of NH₃", "lengths_Å": {"N196–H197": 1.01}, "stiff_vibrations_per_cm": [1663, 1665, 3449, 3570, 3574], "bonded_neighbours_Å": {"N196": "H198 1.01, H197 1.01, H199 1.01", "H197": "N196 1.01"}, "bader_charges_e": {"N196": -1.23, "H197": 0.41}, "homo_lumo_gap_eV": {"r²SCAN+rVV10": 6.21, "HSE06-D3(BJ)": 6.75}}, {"state": "the second arriving gas", "is": "a molecule of NH₃", "lengths_Å": {"N200–H201": 1.01}, "stiff_vibrations_per_cm": [1663, 1665, 3449, 3570, 3574], "bonded_neighbours_Å": {"N200": "H202 1.01, H201 1.01, H203 1.01", "H201": "N200 1.01"}, "bader_charges_e": {"N200": -1.23, "H201": 0.41}, "homo_lumo_gap_eV": {"r²SCAN+rVV10": 6.21, "HSE06-D3(BJ)": 6.75}}, {"state": "the adsorbed complex", "is": "a minimum off the path, the lowest that was found with the gas whole, which may lie at another site", "energy_eV": -0.49, "lengths_Å": {"H197–N200": 5.95, "N200–H201": 1.02, "N196–H197": 1.02, "N200–H144": 2.47, "H197–N161": 2.55}, "bonded_neighbours_Å": {"H144": "N143 1.01", "N161": "C160 1.45, C162 1.45, Ta159 2.09", "N196": "H198 1.01, H199 1.01, H197 1.02", "H197": "N196 1.02", "N200": "H202 1.02, H201 1.02, H203 1.02", "H201": "N200 1.02"}, "bader_charges_e": {"H144": 0.45, "N161": -1.24, "N196": -1.28, "H197": 0.45, "N200": -1.26, "H201": 0.42, "sum over the atoms from the gas": 0.01}, "gap_eV": {"r²SCAN+rVV10": 3.29, "HSE06-D3(BJ)": 3.87}, "dipole_e_Å": 0.72}, {"state": "the path's start", "is": "a minimum", "energy_eV": -0.31, "lengths_Å": {"H197–N200": 3.45, "H201–N161": 2.8, "Ta159–N196": 4.8, "N200–H201": 1.01, "N196–H197": 1.02, "Ta159–N161": 2.09}, "other_bonds_since_the_reactants": "Ta159–N200 formed"}, {"state": "saddle 1", "is": "a saddle", "energy_eV": 0.38, "lengths_Å": {"H197–N200": 2.45, "H201–N161": 1.33, "Ta159–N196": 4.52, "N200–H201": 1.24, "N196–H197": 1.02, "Ta159–N161": 2.31}, "angles_deg": {"H201–N200–H197": 169, "N196–H197–N200": 136, "N200–H201–N161": 148, "Ta159–N161–H201": 73, "H197–N196–Ta159": 12, "N161–Ta159–N196": 108}, "imaginary_wavenumber_per_cm": 961, "bonded_neighbours_Å": {"Ta159": "N188 2.03, N134 2.05, N179 2.06, N170 2.06, N161 2.31, N200 2.32", "N161": "H201 1.33, C162 1.45, C160 1.45, Ta159 2.31", "N196": "H199 1.01, H198 1.02, H197 1.02", "H197": "N196 1.02", "N200": "H203 1.01, H202 1.01, H201 1.24, Ta159 2.32", "H201": "N200 1.24, N161 1.33"}, "bader_charges_e": {"Ta159": 2.65, "N161": -1.27, "N196": -1.24, "H197": 0.43, "N200": -1.36, "H201": 0.5}, "gap_eV": {"r²SCAN+rVV10": 3.04, "HSE06-D3(BJ)": 3.96}, "dipole_e_Å": 0.68}, {"state": "intermediate 1", "is": "a minimum", "energy_eV": -0.06, "lengths_Å": {"H197–N200": 2.17, "H201–N161": 1.02, "Ta159–N196": 4.52, "N200–H201": 2.13, "N196–H197": 1.02, "Ta159–N161": 2.52}, "other_bonds_since_the_reactants": "Ta159–N200 formed"}, {"state": "saddle 2", "is": "a saddle", "energy_eV": 0.03, "lengths_Å": {"H197–N200": 2.23, "H201–N161": 1.02, "Ta159–N196": 4.42, "N200–H201": 2.04, "N196–H197": 1.02, "Ta159–N161": 2.97}, "angles_deg": {"H201–N200–H197": 165, "N196–H197–N200": 165, "N200–H201–N161": 134, "Ta159–N161–H201": 70, "H197–N196–Ta159": 20, "N161–Ta159–N196": 109}, "bonded_neighbours_Å": {"Ta159": "N170 2.01, N188 2.05, N134 2.07, N179 2.07, N200 2.07", "N161": "H201 1.02, C162 1.46, C160 1.46", "N196": "H199 1.01, H198 1.01, H197 1.02", "H197": "N196 1.02", "N200": "H202 1.01, H203 1.01, Ta159 2.07", "H201": "N161 1.02"}, "bader_charges_e": {"Ta159": 2.62, "N161": -1.2, "N196": -1.27, "H197": 0.44, "N200": -1.37, "H201": 0.46}, "gap_eV": {"r²SCAN+rVV10": 2.72, "HSE06-D3(BJ)": 3.63}, "dipole_e_Å": 0.78, "other_bonds_since_the_reactants": "Ta159–N200 formed"}, {"state": "intermediate 2", "is": "a minimum", "energy_eV": -0.74, "lengths_Å": {"H197–N200": 2.2, "H201–N161": 1.02, "Ta159–N196": 4.58, "N200–H201": 2.71, "N196–H197": 1.02, "Ta159–N161": 5.46}, "bonded_neighbours_Å": {"Ta159": "N134 1.98, N179 1.99, N188 2.01, N200 2.06, N170 2.10", "N161": "H201 1.02, C160 1.46, C162 1.46", "N196": "H198 1.01, H199 1.01, H197 1.02", "H197": "N196 1.02", "N200": "H202 1.01, H203 1.01, Ta159 2.06", "H201": "N161 1.02"}, "bader_charges_e": {"Ta159": 2.6, "N161": -1.16, "N196": -1.29, "H197": 0.46, "N200": -1.39, "H201": 0.42}, "gap_eV": {"r²SCAN+rVV10": 3.38, "HSE06-D3(BJ)": 4.08}, "dipole_e_Å": 0.5, "other_bonds_since_the_reactants": "Ta159–N200 formed"}, {"state": "intermediate 3", "is": "a minimum", "energy_eV": -0.71, "lengths_Å": {"H197–N200": 2.36, "H201–N161": 1.02, "Ta159–N196": 4.57, "N200–H201": 3.86, "N196–H197": 1.02, "Ta159–N161": 6.27}, "other_bonds_since_the_reactants": "Ta159–N200 formed"}, {"state": "saddle 3", "is": "a saddle", "energy_eV": -0.41, "lengths_Å": {"H197–N200": 2.54, "H201–N161": 1.02, "Ta159–N196": 2.99, "N200–H201": 4.0, "N196–H197": 1.01, "Ta159–N161": 6.33}, "angles_deg": {"H201–N200–H197": 126, "N196–H197–N200": 104, "N200–H201–N161": 112, "Ta159–N161–H201": 55, "H197–N196–Ta159": 83, "N161–Ta159–N196": 76}, "bonded_neighbours_Å": {"Ta159": "N188 2.00, N134 2.02, N179 2.03, N200 2.07, N170 2.10", "N161": "H201 1.02, C160 1.45, C162 1.45", "N196": "H198 1.01, H197 1.01, H199 1.02", "H197": "N196 1.01", "N200": "H202 1.01, H203 1.02, Ta159 2.07", "H201": "N161 1.02"}, "bader_charges_e": {"Ta159": 2.63, "N161": -1.2, "N196": -1.27, "H197": 0.44, "N200": -1.38, "H201": 0.46}, "gap_eV": {"r²SCAN+rVV10": 3.27, "HSE06-D3(BJ)": 3.96}, "dipole_e_Å": 0.86, "other_bonds_since_the_reactants": "Ta159–N200 formed"}, {"state": "intermediate 4", "is": "a minimum", "energy_eV": -0.51, "lengths_Å": {"H197–N200": 2.85, "H201–N161": 1.02, "Ta159–N196": 2.46, "N200–H201": 4.22, "N196–H197": 1.01, "Ta159–N161": 6.47}, "other_bonds_since_the_reactants": "Ta159–N200 formed"}, {"state": "intermediate 5", "is": "a minimum", "energy_eV": -0.71, "lengths_Å": {"H197–N200": 2.42, "H201–N161": 1.01, "Ta159–N196": 2.5, "N200–H201": 3.5, "N196–H197": 1.01, "Ta159–N161": 5.61}, "other_bonds_since_the_reactants": "Ta159–N200 formed"}, {"state": "saddle 4", "is": "a saddle", "energy_eV": -0.24, "lengths_Å": {"H197–N200": 1.3, "H201–N161": 1.01, "Ta159–N196": 2.28, "N200–H201": 3.19, "N196–H197": 1.29, "Ta159–N161": 5.54}, "angles_deg": {"H201–N200–H197": 77, "N196–H197–N200": 143, "N200–H201–N161": 105, "Ta159–N161–H201": 57, "H197–N196–Ta159": 75, "N161–Ta159–N196": 63}, "imaginary_wavenumber_per_cm": 1183, "bonded_neighbours_Å": {"Ta159": "N188 2.02, N170 2.04, N134 2.05, N179 2.07, N200 2.26, N196 2.28", "N161": "H201 1.01, C160 1.45, C162 1.46", "N196": "H199 1.01, H198 1.01, H197 1.29, Ta159 2.28", "H197": "N196 1.29, N200 1.30", "N200": "H203 1.01, H202 1.02, H197 1.30, Ta159 2.26", "H201": "N161 1.01"}, "bader_charges_e": {"Ta159": 2.66, "N161": -1.15, "N196": -1.37, "H197": 0.51, "N200": -1.41, "H201": 0.4}, "gap_eV": {"r²SCAN+rVV10": 2.94, "HSE06-D3(BJ)": 3.86}, "dipole_e_Å": 0.84, "other_bonds_since_the_reactants": "Ta159–N200 formed"}, {"state": "the path's end", "is": "a minimum", "energy_eV": -0.76, "lengths_Å": {"H197–N200": 1.02, "H201–N161": 1.01, "Ta159–N196": 2.07, "N200–H201": 3.57, "N196–H197": 2.46, "Ta159–N161": 5.96}, "bonded_neighbours_Å": {"Ta159": "N188 2.02, N170 2.03, N179 2.07, N196 2.07, N134 2.13, N200 2.40", "N161": "H201 1.01, C160 1.46, C162 1.46", "N196": "H198 1.01, H199 1.01, Ta159 2.07", "H197": "N200 1.02", "N200": "H197 1.02, H203 1.02, H202 1.03, Ta159 2.40", "H201": "N161 1.01"}, "bader_charges_e": {"Ta159": 2.67, "N161": -1.15, "N196": -1.37, "H197": 0.45, "N200": -1.34, "H201": 0.4}, "gap_eV": {"r²SCAN+rVV10": 3.23, "HSE06-D3(BJ)": 4.0}, "dipole_e_Å": 0.71, "other_bonds_since_the_reactants": "Ta159–N200 formed"}, {"state": "the surface after the step", "is": "a minimum", "lengths_Å": {"Ta159–N196": 2.02}, "stiff_vibrations_per_cm": [1549, 3500, 3594], "bonded_neighbours_Å": {"Ta159": "N134 2.00, N188 2.01, N196 2.02, N179 2.05, N170 2.06", "N196": "H198 1.01, H199 1.01, Ta159 2.02"}, "bader_charges_e": {"Ta159": 2.6, "N196": -1.37}, "gap_eV": {"r²SCAN+rVV10": 3.33, "HSE06-D3(BJ)": 4.17}, "band_edges_from_the_vacuum_eV": {"r²SCAN+rVV10": {"highest_filled": -4.43, "lowest_empty": -1.11}, "HSE06-D3(BJ)": {"highest_filled": -5.05, "lowest_empty": -0.88}}, "dipole_e_Å": 0.59}, {"state": "the first leaving gas", "is": "a molecule of C₂H₇N", "lengths_Å": {"H201–N161": 1.01}, "stiff_vibrations_per_cm": [1471, 3486], "bonded_neighbours_Å": {"N161": "H201 1.01, C160 1.45, C162 1.45", "H201": "N161 1.01"}, "bader_charges_e": {"N161": -1.14, "H201": 0.4}, "homo_lumo_gap_eV": {"r²SCAN+rVV10": 5.14, "HSE06-D3(BJ)": 5.61}}, {"state": "the second leaving gas", "is": "a molecule of NH₃", "lengths_Å": {"H197–N200": 1.01}, "stiff_vibrations_per_cm": [1663, 1664, 3449, 3570, 3573], "bonded_neighbours_Å": {"H197": "N200 1.01", "N200": "H203 1.01, H197 1.01, H202 1.01"}, "bader_charges_e": {"H197": 0.41, "N200": -1.23}, "homo_lumo_gap_eV": {"r²SCAN+rVV10": 6.21, "HSE06-D3(BJ)": 6.76}}]}, "structures": {"about": "Positions in Å of the reacting groups and the atoms that hold them, with the vacuum along +z. The slab is periodic in its plane, so two bonded atoms may be printed a cell apart. The minima and saddles are r²SCAN+rVV10's.", "the path's start": "N134 1.87 9.09 14.67; Ta159 2.19 9.32 16.69; C160 1.85 6.40 17.89; N161 1.33 7.45 17.05; C162 -0.11 7.31 16.98; H163 1.39 6.38 18.89; H164 2.93 6.49 18.02; H165 1.65 5.40 17.45; H166 -0.62 7.65 17.91; H167 -0.40 6.26 16.84; H168 -0.52 7.88 16.15; N170 3.21 11.16 16.97; N179 0.53 10.36 17.33; N188 4.01 8.43 16.97; N196 3.54 11.40 20.80; H197 3.55 12.15 20.12; H198 3.01 11.74 21.60; H199 4.50 11.29 21.12; N200 2.31 9.09 19.10; H201 2.81 8.23 19.29; H202 2.72 9.83 19.68; H203 1.36 8.94 19.42", "saddle 1": "N134 1.85 9.11 14.71; Ta159 2.17 9.44 16.70; C160 1.82 6.17 17.04; N161 1.11 7.43 17.09; C162 -0.30 7.29 16.80; H163 1.19 5.35 17.44; H164 2.72 6.22 17.67; H165 2.15 5.88 16.03; H166 -0.86 8.09 17.30; H167 -0.70 6.33 17.18; H168 -0.54 7.35 15.73; N170 3.18 11.22 17.00; N179 0.48 10.44 17.33; N188 3.94 8.49 16.99; N196 3.68 11.02 20.67; H197 3.16 10.79 19.82; H198 3.10 10.71 21.44; H199 3.73 12.03 20.72; N200 2.01 8.82 18.93; H201 1.40 7.95 18.28; H202 2.80 8.44 19.43; H203 1.41 9.29 19.60", "saddle 2": "N134 1.80 9.21 14.77; Ta159 2.19 9.82 16.70; C160 1.40 6.30 17.28; N161 0.49 7.43 17.20; C162 -0.90 7.03 17.04; H163 0.96 5.44 17.82; H164 2.31 6.61 17.81; H165 1.70 5.96 16.29; H166 -1.55 7.88 17.25; H167 -1.18 6.21 17.72; H168 -1.11 6.70 16.02; N170 3.33 11.47 16.87; N179 0.49 10.93 17.11; N188 3.79 8.57 16.93; N196 3.73 11.28 20.58; H197 3.12 10.82 19.90; H198 3.48 10.91 21.49; H199 3.48 12.27 20.59; N200 1.95 9.34 18.71; H201 0.59 7.97 18.05; H202 2.47 8.63 19.21; H203 1.19 9.68 19.28", "saddle 3": "N134 1.96 9.07 14.58; Ta159 2.09 9.29 16.59; C160 1.91 3.47 17.41; N161 0.73 3.12 16.65; C162 -0.49 3.24 17.43; H163 2.04 2.78 18.25; H164 1.89 4.50 17.82; H165 2.80 3.38 16.78; H166 -0.58 4.23 17.93; H167 -0.53 2.47 18.21; H168 -1.35 3.12 16.78; N170 3.33 10.95 16.97; N179 0.60 10.51 17.23; N188 3.64 8.20 17.23; N196 1.61 8.70 19.47; H197 0.65 8.55 19.16; H198 2.00 7.78 19.63; H199 1.58 9.17 20.37; N200 0.93 7.60 16.82; H201 0.64 3.73 15.84; H202 1.18 6.79 17.38; H203 -0.04 7.51 16.55", "saddle 4": "N134 1.86 9.08 14.61; Ta159 1.89 9.30 16.65; C160 0.08 2.84 17.59; N161 -0.25 4.22 17.28; C162 -1.66 4.40 16.97; H163 -0.53 2.41 18.41; H164 1.13 2.76 17.86; H165 -0.09 2.23 16.70; H166 -1.86 5.45 16.77; H167 -2.33 4.05 17.77; H168 -1.90 3.83 16.06; N170 3.25 10.69 17.27; N179 0.40 10.66 17.10; N188 3.14 7.73 16.87; N196 1.41 8.62 18.78; H197 0.64 7.91 18.03; H198 2.13 8.16 19.32; H199 0.92 9.26 19.40; N200 0.25 7.74 16.80; H201 0.00 4.82 18.06; H202 0.43 6.86 16.32; H203 -0.71 8.02 16.60", "the path's end": "N134 1.88 9.08 14.62; Ta159 1.94 9.27 16.74; C160 0.05 2.34 17.47; N161 -0.19 3.72 17.08; C162 -1.60 4.01 16.87; H163 -0.55 2.02 18.34; H164 1.10 2.19 17.70; H165 -0.21 1.68 16.63; H166 -1.73 5.07 16.64; H167 -2.23 3.75 17.74; H168 -1.97 3.43 16.01; N170 3.31 10.71 17.14; N179 0.39 10.59 17.13; N188 3.15 7.66 16.82; N196 1.59 8.69 18.69; H197 0.01 7.34 17.37; H198 2.20 8.08 19.21; H199 0.85 9.01 19.29; N200 0.21 7.64 16.43; H201 0.18 4.34 17.79; H202 0.48 6.83 15.86; H203 -0.66 7.98 16.01"}, "run_times": ["search for the lowest product with the learned potential PET-MAD and D3(BJ), 2 runs (203 to 205 atoms): 1,076 to 1,333 s each on 16 vCPUs (AMD EPYC, Intel Xeon).", "first guesses at the step's saddles with the learned potential PET-MAD and D3(BJ), 2 runs (203 to 205 atoms): 698 to 1,735 s each on 16 vCPUs (AMD EPYC, Intel Xeon).", "relaxations with a learned potential, and not DFT, 3 runs (189 to 203 atoms): 49 to 82 s each on one shared H100.", "checks of the proposed structures with the learned potential PET-MAD and D3(BJ), 3 runs (203 to 205 atoms): 119 to 821 s each on 8 vCPUs (AMD EPYC, Intel Xeon).", "search for the step's paths with the learned potential PET-MAD and D3(BJ) (203 atoms): 11,879 s on 16 vCPUs (AMD EPYC).", "searches for saddles and their ends with a learned potential, and not DFT, 3 runs (203 atoms): 36 to 466 s each on one shared H100.", "single points of a molecule or a capped cluster in HSE06-D3(BJ), ωB97M-V, r²SCAN+rVV10, in a triple-zeta basis, in PySCF, 12 runs (4 to 30 atoms): 7 to 463 s each on 8 vCPUs (Intel Xeon)."]}